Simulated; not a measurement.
{"formula": "LiMgPO4", "space_group": "Pnma", "property": "Seebeck coefficient against doping and temperature", "of": {"carriers": "electrons"}, "method": {"name": "Boltzmann equation at a constant relaxation time, on HSE06's bands with spin–orbit coupling, as our own script fitted them to its levels and r²SCAN's", "program": "The DFT code and BoltzTraP2 26.3.1", "known_error": "In our only tests with gaps over 1 eV in r²SCAN, on three oxides and TiCoSb, whose gaps reach 2.2 eV, it fell short of all 14 measured coefficients, typically by a third. Our checks add no k-points between the lines that a note describes, so a value can occasionally be off by several times what they show, above all where many bands cross near an edge, as in a supercell."}, "notes": ["Each mass is that of one parabolic band with as many electrons and the same conductivity or Seebeck coefficient.", "The values without an axis are for grains of all orientations side by side.", "While one sign of carrier conducts, the coefficient depends on how the relaxation time changes with energy, and not on its length. The second set of values has scattering in proportion to the density of states, which in doped crystals missed measurements by more, nearly always falling short, and sometimes had the wrong sign.", "The highest power factor is sought among the dopings of 10¹⁷ to 10²¹ per cm³ that give the coefficient the carriers' own sign, and leave the Fermi level within 0.5 eV of the gap.", "Doping only moves the Fermi level in the static crystal's bands, which is crude at 10²¹ per cm³. Phonon drag and polarons are left out, and whether the crystal can be so doped or so heated isn't calculated.", "The remaining notes are on the crystal's structure and ground state.", "The gap in r²SCAN is typically 20 to 30% too narrow, by our tests."], "structure": {"cell": {"a": 10.118, "b": 5.891, "c": 4.679}, "sites": [["Li", "4a", 0, 0, 0], ["Mg", "4c", 0.2226, 0.25, 0.4821], ["P", "4c", 0.4057, 0.25, 0.9165], ["O", "4c", 0.0478, 0.25, 0.7012], ["O", "4c", 0.3996, 0.25, 0.242], ["O", "8d", 0.1658, 0.5432, 0.2791]], "relaxed_in": "r²SCAN", "starting_structure": "a measured one from the Crystallography Open Database"}, "values": {"net_doping_per_cm3": [1e+18, 1e+19, 1e+20, 1e+21], "seebeck_coefficient_microvolt_per_K": {"300 K": [-406, -215, -69, null], "600 K": [-496, -300, -126, null], "900 K": [-550, -353, -168, null]}, "seebeck_coefficient_with_scattering_by_density_of_states_microvolt_per_K": {"300 K": [-363, -175, -45, null], "600 K": [-450, -256, -90, null], "900 K": [-501, -305, -126, null]}, "seebeck_coefficient_by_axis_microvolt_per_K": {"a": {"300 K": [null, null, -69, null], "600 K": [-496, -300, -126, null], "900 K": [-549, -352, -168, null]}, "b": {"300 K": [null, -216, -69, null], "600 K": [-497, -301, -126, null], "900 K": [-550, -353, -169, null]}, "c": {"300 K": [-406, -215, -69, null], "600 K": [-496, -300, -125, null], "900 K": [-549, -352, -168, null]}}, "conductivity_over_relaxation_time_1e18_per_ohm_m_s": {"300 K": [0.055, 0.55, 5.3, null], "600 K": [0.054, 0.53, 5.2, null], "900 K": [0.052, 0.52, 5.1, null]}, "conductivity_over_relaxation_time_by_axis_1e18_per_ohm_m_s": {"a": {"300 K": [null, null, 5.4, null], "600 K": [0.055, 0.55, 5.4, null], "900 K": [0.054, 0.54, 5.3, null]}, "b": {"300 K": [null, 0.56, 5.5, null], "600 K": [0.055, 0.55, 5.4, null], "900 K": [0.054, 0.54, 5.3, null]}, "c": {"300 K": [0.052, 0.52, 5.0, null], "600 K": [0.051, 0.51, 4.9, null], "900 K": [0.05, 0.49, 4.8, null]}}, "fermi_level_above_the_conduction_band_bottom_eV": {"300 K": [-0.06, 0.01, 0.15, null], "600 K": [-0.17, -0.04, 0.13, null], "900 K": [-0.3, -0.12, 0.11, null]}, "conductivity_mass_in_electron_masses": {"300 K": [0.51, 0.52, 0.53, null], "600 K": [0.53, 0.53, 0.54, null], "900 K": [0.54, 0.54, 0.55, null]}, "seebeck_mass_in_electron_masses": {"300 K": [0.51, 0.51, 0.51, null], "600 K": [0.51, 0.51, 0.52, null], "900 K": [0.51, 0.52, 0.52, null]}, "highest_power_factor_over_relaxation_time_1e10_W_per_m_K2_s": {"300 K": 3.0, "600 K": 8.3, "900 K": 15}, "doping_at_that_power_factor_per_cm3": {"300 K": 3e+19, "600 K": 9e+19, "900 K": 2e+20}, "seebeck_coefficient_at_that_power_factor_microvolt_per_K": {"300 K": -129, "600 K": -133, "900 K": -134}, "gap_of_these_bands_eV": 7.6}, "ground_state": {"method": "r²SCAN", "program": "dft", "energy_above_hull_meV_per_atom": 0, "magnetic_order": "none"}, "notes_on_the_results": {"notes": ["The bands are r²SCAN's, corrected by a fit to HSE06's own levels at 38 k-points. Near the edges the fit misses a point that is left out of it by about 1 meV, on average.", "The bands have a gap of 7.60 eV, against a gap of 6.48 eV in r²SCAN with spin–orbit coupling.", "Within 0.3 eV of their bottom, the conduction bands have minima at Γ (one valley).", "The sums count the calculated bands' states within 1.2 eV of the band edges, with BoltzTraP2's limit on the Fermi function's argument (fd._FD_XMAX) set to 60. For the second set, our script finds the mean squared velocity at each energy in bins of 0.005 meV, on up to eight randomly shifted k-meshes.", "BoltzTraP2 interpolated the bands from 261 k-points that symmetry leaves distinct, and misses further points near the edges by about 1 meV. The crystal's lattice planes lie up to 10.1 Å apart, so each k-point near a band edge was put on a line of 12 across the zone, at right angles to those planes. As a check, the sums were repeated with lines of half as many, and with a Fourier series that is smoother from one line to the next, each time with other random shifts. That changes the given tables of Seebeck coefficients and conductivities by 5% or less, with a coefficient's size taken as at least 86 μV/K and at most 500. Any that it changes by over 5%, or doesn't give, is null, as is an axis's coefficient wherever its conductivity is. So is any mass or power factor that rests on one, or itself changes by over 10%, or whose best doping isn't settled.", "A Seebeck coefficient is also null where the Fermi level would lie over 0.5 eV beyond the gap, which wasn't calculated."]}, "run_times": {"this_property": ["r²SCAN+SOC single point with band energies, 4 runs (28 atoms, 36 k-points): from 11 s (bands at 8 k-points) to 40 s (bands at 61 k-points) on 16 vCPUs (AMD EPYC), summing to 99 s.", "Gaussian-process model of a hybrid's correction to the bands, 3 runs: 1 to 2 s each on 4 vCPUs (AMD EPYC), summing to 5 s.", "HSE06+SOC single point with band energies, 3 runs (28 atoms, 18 k-points, light settings): from 64 s (bands at 9 k-points) to 84 s (bands at 12 k-points) on 32 vCPUs (AMD EPYC), summing to 3.5 min.", "r²SCAN+SOC single point with band energies, 2 runs (28 atoms, 36 k-points): 93 s (bands at 84 k-points) and 2.2 min (bands at 85 k-points) on 16 vCPUs (Intel Xeon).", "BoltzTraP2, band interpolation and Boltzmann transport, 3 runs (28 atoms, 14 bands): from 23 s (261 irreducible k-points) to 30 s (175 irreducible k-points) on 4 vCPUs (AMD EPYC), summing to 77 s.", "BoltzTraP2, band interpolation and search for valleys (28 atoms, 14 bands, 98 irreducible k-points): 3 s on 4 vCPUs (AMD EPYC).", "Together these used 3.4 vCPU-hours."]}}